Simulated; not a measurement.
{"formula": "CoO2", "space_group": "C2/m", "property": "magnetic ground state among collinear orders", "method": {"name": "r²SCAN+U (U = 2.3 eV on Co)", "program": "dft", "known_error": "On oxides and halides with a U in our tests, it told rightly whether a magnet has a net moment or is an antiferromagnet in 158 of 184, missed measured ordered moments by 0.3 μB on average, and gave an order to 10 of 11 that really have none. Its competing phases and elements may have used any of our builds. Put on one zero, their energies agreed within 0.13 meV per atom in nine of ten, but about one magnetic run in fifty ended in another state."}, "notes": ["The moments are spins alone, and a site's is that within a sphere whose radius is about 0.4 of its atom's shortest bond.", "A label such as Co1 counts that element's sites, in the structure's order.", "A crystal with this formula and space group has been made, but this one began from another, predicted structure, and needn't have the same arrangement of atoms."], "caution": "Some of these results are doubtful; see the notes after them.", "structure": {"cell": {"a": 13.274, "b": 2.839, "c": 4.271, "beta": 91.08}, "sites": [["Co", "2a", 0, 0, 0], ["Co", "4i", 0.3417, 0, 0.4897], ["O", "4i", 0.1034, 0, 0.2897], ["O", "4i", 0.2244, 0, 0.7154], ["O", "4i", 0.4414, 0, 0.2081]], "relaxed_in": "r²SCAN+U (U = 2.3 eV on Co)", "starting_structure": "a guess, made by putting other elements into another crystal's structure, and relaxing or resizing it with learned potentials"}, "values": {"magnetic_order": "antiferromagnetic", "kind_of_order_is_decided_in_this_method": true, "net_moment_μB_per_formula_unit": 0.0, "site_moments_μB": {"Co1": [0.48, -0.48], "Co2": [0.72, -0.72], "O1": [0.21, -0.21], "O2": [0.07, -0.07], "O3": [0.23, -0.23]}, "list_of_orders": [{"order": "the ground state's order (spins opposed in all of the Co2–Co2 pairs at 2.82 Å, none at 2.84 Å, none of the Co1–Co2 pairs at 3.32 Å and none of the Co1–Co1 pairs at 4.30 Å)", "energy_meV_per_magnetic_atom": -7.7}, {"order": "parallel spins", "energy_meV_per_magnetic_atom": 0}, {"order": "spins opposed in all of the Co2–Co2 pairs at 2.82 Å, none at 2.84 Å, half of the Co1–Co2 pairs at 3.32 Å and none of the Co1–Co1 pairs at 4.30 Å", "energy_meV_per_magnetic_atom": 7.4}]}, "ground_state": {"method": "r²SCAN+U", "program": "dft", "energy_above_hull_meV_per_atom": 151}, "notes_on_the_results": {"notes": ["By their coarse meshes of k-points, the list's energies can be several meV off.", "Another structure of this formula, one from our own calculations in space group Pnnm, lies 23 meV per atom below the crystal.", "Spins are opposed in all of the Co2–Co2 pairs at 2.82 Å and in none of the Co1–Co1 pairs at 2.84 Å. The spins form (100) layers 2.1 to 2.4 Å apart, three up and three down.", "This is the lowest state found from 20 collinear starts. The list's distances and energies, per Co, are from rougher runs with fewer k-points, on the structure relaxed from parallel spins. With the two compared states relaxed and with the full k-points, this state lies 7.9 meV per Co below parallel spins. The list leaves out further states, from +10.7 up.", "The electrons with a U may settle in several states, and this is the lowest that a search found in this cell.", "The crystal comes out as a metal with its U, which suits insulators: a U favours moments, and an order of charges or orbitals that would open a gap can be missed."]}}